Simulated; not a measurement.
{"formula": "Rb2MgH4", "space_group": "Pnma", "property": "electric field gradients and quadrupole couplings", "method": {"name": "r²SCAN", "program": "dft", "known_error": "In our tests on 74 crystals, 83 quadrupole couplings of various elements lay typically 10% from the measured ones, and within 25% four times in five, though small ones can be far off."}, "notes": ["The gradients are for atoms at rest. Vzz is the tensor's principal value of largest size. A coupling is the size of eQVzz/h, for the isotope's tabulated quadrupole moment Q (Stone, IAEA, INDC(NDS)-0833, 2021). A site's number counts its element's sites in the structure's order.", "Our tests had no ²H.", "The remaining notes are on the crystal's structure and ground state.", "The gap in r²SCAN is typically 20 to 30% too narrow, by our tests."], "caution": "Some of these results are doubtful; see the notes after them.", "values": {"sites": {"Rb1": {"Vzz_1e21_V_per_m2": 2.22, "asymmetry": 0.98, "isotope": "87Rb", "quadrupole_coupling_size_MHz": 7.17, "highest_NQR_line_MHz": 4.12}, "Rb2": {"Vzz_1e21_V_per_m2": 1.68, "asymmetry": 0.84, "isotope": "87Rb", "quadrupole_coupling_size_MHz": 5.43, "highest_NQR_line_MHz": 3.02}, "Mg": {"Vzz_1e21_V_per_m2": 0.46, "asymmetry": 0.65, "Vzz_axis": "along c", "isotope": "25Mg", "quadrupole_coupling_size_MHz": 2.21, "highest_NQR_line_MHz": 0.62}, "H1": {"Vzz_1e21_V_per_m2": 0.44, "asymmetry": 0.04, "isotope": "2H", "quadrupole_coupling_size_MHz": 0.03, "highest_NQR_line_MHz": 0.023}, "H2": {"Vzz_1e21_V_per_m2": 0.53, "asymmetry": 0.04, "isotope": "2H", "quadrupole_coupling_size_MHz": 0.036, "highest_NQR_line_MHz": 0.028}, "H3": {"Vzz_1e21_V_per_m2": 0.47, "asymmetry": 0.08, "isotope": "2H", "quadrupole_coupling_size_MHz": 0.032, "highest_NQR_line_MHz": 0.025}}}, "structure": {"cell": {"a": 8.136, "b": 6.319, "c": 11.138}, "sites": [["Rb", "4c", 0.009, 0.25, 0.1979], ["Rb", "4c", 0.3462, 0.25, 0.9151], ["Mg", "4c", 0.2762, 0.25, 0.5794], ["H", "4c", 0.188, 0.25, 0.4259], ["H", "4c", 0.5013, 0.25, 0.5801], ["H", "8d", 0.1935, 0.0126, 0.6534]], "relaxed_in": "r²SCAN", "starting_structure": "a calculated one from the Materials Project"}, "ground_state": {"method": "r²SCAN", "program": "dft", "energy_above_hull_meV_per_atom": 27, "magnetic_order": "none"}, "notes_on_the_results": {"notes": ["Where the asymmetry is near 1, Vzz's sign and axis say little.", "The remaining notes are on the crystal's structure and ground state.", "The crystal lies 27 meV per atom above another structure of this formula, one built by analogy in space group I4/mmm."]}, "run_times": {"this_property": ["r²SCAN single point with electric field gradients (28 atoms, 72 k-points): 6 s on 16 vCPUs (AMD EPYC)."]}}